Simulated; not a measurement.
{"formula": "Zr3GeO8", "space_group": "I-42m", "property": "point defect", "of": {"defect": "O vacancy", "site": ["O", "8i", 0.2132, 0.2132, 0.4113]}, "method": {"name": "HSE06 supercell at one k-point, with the atoms relaxed from where r²SCAN left them after a search in PBEsol, and corrected for its size, with r²SCAN's changes of energy in a larger supercell of 144 atoms", "program": "VASP 6.6.1, with our DFT code for the band gap and the permittivities, and pydefect 0.10.1 for the correction", "known_error": "Seven anion vacancies' levels were 0.5 eV from measured ones on average; those tests had no larger supercell and no relaxation in the hybrid."}, "notes": ["The study in r²SCAN has these doubts. A charge more negative than −2 would be unusual for this defect, and isn't counted. Its last electrons may be trapped on the host's atoms beside it. Whether a charge more negative than −2 is stable isn't known, since that turns on an energy that this method can't give. The hybrid started only from its structures, so a level beside a charge of −3 isn't settled here either.", "An element's sites are numbered in the order in which the structure lists them.", "The remaining notes are on the crystal's structure and ground state.", "The gap in r²SCAN is typically 20 to 30% too narrow, by our tests."], "caution": "Some of these results are doubtful; see the notes after them.", "values": {"host_band_gap_eV": 5.72, "stable_charges": [2, 0, -1, -2], "further_charges_may_be_stable": true, "transition_levels": [{"charges": "+2/0", "above_valence_band_eV": 3.02, "below_conduction_band_eV": 2.71}, {"charges": "0/-1", "above_valence_band_eV": 5.21, "below_conduction_band_eV": 0.51}, {"charges": "-1/-2", "above_valence_band_eV": 5.68, "below_conduction_band_eV": 0.05}]}, "structure": {"cell": {"a": 5.015, "c": 10.493}, "sites": [["Zr", "2a", 0, 0, 0], ["Zr", "4d", 0, 0.5, 0.25], ["Ge", "2b", 0, 0, 0.5], ["O", "8i", 0.1961, 0.1961, 0.1598], ["O", "8i", 0.2132, 0.2132, 0.4113]], "relaxed_in": "r²SCAN", "starting_structure": "a measured one from the Crystallography Open Database"}, "ground_state": {"method": "r²SCAN", "program": "our DFT code", "energy_above_hull_meV_per_atom": 2, "magnetic_order": "none"}, "notes_on_the_results": {"notes": ["Charges from +2 to −4 were calculated, in a supercell of 60 atoms whose images lie 9.5 Å apart. There, at one mean-value k-point, away from Γ, VASP relaxed 29 defect structures with PBEsol, and then, with r²SCAN, the best at each charge that the defect held. A relaxation stops, often at its first step in the second functional, once it is predicted to gain under 4 meV more in the first or 8 meV in the second, and that gain is counted. One that runs out of steps may have up to 50 meV left. The size correction (after Kumagai and Oba) uses a static permittivity of 16 to 27 by axis. Each of two sites of O had its own search through the charges. The numbers here are for the site O2, on which the defect costs least in r²SCAN, to within 0.1 eV, in mid-gap.", "VASP then relaxed the perfect cell and seven of the defect's structures in HSE06, on the same lattice. The perfect cell's atoms hardly moved. The valence-band top is the perfect cell's highest level, moved by r²SCAN's step from its k-point to the true top, and the gap of 5.7 eV is HSE06's by our DFT code.", "With r²SCAN, VASP also relaxed the states that are stable or nearly so in a larger supercell, of 144 atoms whose images lie 11.9 Å apart, and corrected them likewise. That changed their energies by 0.00 eV at +2, −0.02 eV at +1, +0.01 eV at 0, 0.00 eV at −1, −0.03 eV at −2, −0.08 eV at −3 and −0.10 eV at −4. HSE06 wasn't run in that cell, and its energies at those charges are given the same changes.", "As the Fermi level rises through the gap, the defect's charge seems to go from +2 to 0, then −1, then −2, then −3. (+2/0) lies 3.02 eV above the valence-band top and 2.71 eV below the conduction-band bottom. It takes more than one electron at once (negative U), and there the charge +1 lies 0.49 eV higher. (0/−1) lies 5.21 eV above the valence-band top and 0.51 eV below the conduction-band bottom. (−1/−2) lies 5.68 eV above the valence-band top and 0.05 eV below the conduction-band bottom. (−2/−3) isn't settled, and came out 5.71 eV above the valence-band top and 0.01 eV below the conduction-band bottom.", "Counting from the valence-band top, the study from r²SCAN's energies, in the same gap, has (+2/0) at 2.91 eV; (0/−1) at 5.16 eV; (−1/−2) at 5.50 eV; (−2/−3) at 5.62 eV. Not all of that study's levels are settled.", "At a charge of +2, its nearest Ge (at first 1.77 Å away) moves about 0.65 Å outwards. At a charge of 0, its nearest Ge (at first 1.77 Å away) moves about 0.3 Å inwards. At a charge of −1, with one unpaired electron and 79% of the atoms' spin on one Zr, its nearest Ge (at first 1.77 Å away) moves about 0.3 Å inwards. At a charge of −2, its nearest Ge (at first 1.77 Å away) moves about 0.35 Å inwards. At a charge of −3, with one unpaired electron and 60% of the atoms' spin on three Zr, its nearest Ge (at first 1.77 Å away) moves about 0.3 Å inwards.", "The defect's own relaxation in HSE06 gained 0.02 eV at +2, 0.01 eV at +1, 0.01 eV at 0, 0.02 eV at −1, 0.03 eV at −2, 0.03 eV at −3 and 0.21 eV at −4.", "The following capture's numbers are only for information, and aren't settled, since one of its two states isn't counted as stable. At a charge of +1 the defect can capture an electron from the conduction-band bottom, which frees 3.20 eV. The atoms then move, by 3.0 amu^½ Å in mass-weighted distance, and give 1.44 eV to phonons, so the emission peaks at 1.76 eV. Of that relaxation, 0.35 eV is the correction for the cell's size, mostly for the ions' polarisation beyond it. The motion and its forces are only those within the cell. By the forces that set off that motion, the phonons' mean energy is 56 meV, and so the Huang–Rhys factor is 26. That makes the band 0.67 eV wide at half its height in the cold, and 0.75 eV at 300 K. The two states' parabolas cross 0.53 eV up, which is the classical barrier to capture without light. Any error in HSE06's gap passes into these energies. This capture is at the level (+1/0), 2.53 eV above the valence-band top and 3.20 eV below the conduction-band bottom. That isn't among the levels above, since the state at a charge of +1 misses being stable by 0.49 eV where it comes nearest. In that state, with one unpaired electron and 46% of the atoms' spin on one Ge, its nearest Ge (at first 1.77 Å away) moves by under 0.05 Å on average.", "That near the conduction-band bottom, and at so high a charge, (−1/−2) and (−2/−3) may not lie in the gap at all, given the error of the correction for the cell's size.", "The levels on the other site are only for information, and are from r²SCAN's energies in the first supercell, counted from HSE06's valence-band top. On O1 it costs 0.36 eV more in mid-gap, and has (+2/+1) at 3.57 eV; (+1/0) at 3.97 eV; (0/−3) at 4.70 eV. Another site is within 0.1 eV of the cheapest somewhere in the gap, and its donor, acceptor and deepest levels may differ from the reported site's by over 0.25 eV, so the real crystal may have both sites' levels.", "In the study in r²SCAN, the last electron at a charge of −1 and −2 is bound hardly more deeply, if at all, than one that traps itself in the perfect crystal, which gains 0.50 eV with its self-interaction avoided. So it may belong or pass to the host, and those charges may not be stable. HSE06 often makes so wide a gap too narrow, by a few tenths of an eV or, in the widest, by over 2 eV, so levels may lie further from one edge or both than is given, and one just inside the true gap may be missed."]}, "run_times": {"this_property": ["Our DFT code, r²SCAN single point (12 atoms, 75 k-points): 4 s on 4 vCPUs (AMD EPYC 9R45).", "Our DFT code, HSE06 single point with band energies (12 atoms, 75 k-points, bands at 6 k-points): 53 s on 16 vCPUs (AMD EPYC).", "Our DFT code, r²SCAN single point with band energies (12 atoms, 147 k-points, bands at 4 k-points): 10 s on 4 vCPUs (Intel Xeon 6975P-C).", "Our DFT code, r²SCAN DFPT Γ-point phonons, permittivity and Born charges with their ground state (12 atoms, 75 k-points, 75-point k-mesh for the density and further k-points of its own for the field's response): 77 s on 4 vCPUs (Intel Xeon Platinum 8488C).", "pydefect, finite-size charge corrections, 51 runs: 2 to 3 s each on 4 vCPUs, summing to 1.8 min.", "Its runs, timed or not, include those on the perfect crystal, and the semilocal search for the defect's structures."]}}